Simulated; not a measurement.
{"formula": "LaMnRuP2", "space_group": "I-4m2", "property": "magnetic ground state among collinear orders", "method": {"name": "r²SCAN", "program": "dft", "known_error": "On metals of V to Ni other than oxides and halides in our tests, it told rightly whether a magnet has a net moment or is an antiferromagnet in 82 of 96, made strong magnets' net moments 14% too large on average, and gave moments to 13 of 22 that have no magnetic order. Its competing phases and elements may have used any of our builds. Put on one zero, their energies agreed within 0.13 meV per atom in nine of ten, but about one magnetic run in fifty ended in another state."}, "notes": ["The moments are spins alone, and a site's is that within a sphere whose radius is about 0.4 of its atom's shortest bond.", "Plain r²SCAN's moments in the antiferromagnetic metals that we tested were about right where the measured ones are large, but 1 to 2 μB too high where those are about 2 μB or less. Plain r²SCAN also gives moments, small or large, to many metals that have no magnetic order."], "caution": "Some of these results are doubtful; see the notes after them.", "values": {"magnetic_order": "antiferromagnetic", "kind_of_order_is_decided_in_this_method": true, "net_moment_μB_per_formula_unit": 0.0, "site_moments_μB": {"Mn": [2.92, -2.92]}, "list_of_orders": [{"order": "the ground state's order (spins opposed in all of the Mn–Mn pairs at 3.85 Å and half at 6.55 Å)", "energy_meV_per_magnetic_atom": -75}, {"order": "spins opposed in half of the Mn–Mn pairs at 3.85 Å and half at 6.55 Å", "energy_meV_per_magnetic_atom": -46}, {"order": "parallel spins", "energy_meV_per_magnetic_atom": 0}, {"order": "spins opposed in none of the Mn–Mn pairs at 3.85 Å and all at 6.55 Å", "energy_meV_per_magnetic_atom": 7.5}]}, "structure": {"cell": {"a": 3.877, "c": 11.778}, "sites": [["La", "2a", 0, 0, 0], ["Mn", "2c", 0, 0.5, 0.25], ["Ru", "2d", 0, 0.5, 0.75], ["P", "4e", 0, 0, 0.362]], "relaxed_in": "r²SCAN", "starting_structure": "a calculated one from the Open Quantum Materials Database"}, "ground_state": {"method": "r²SCAN", "program": "dft", "energy_above_hull_meV_per_atom": 70}, "notes_on_the_results": {"notes": ["By their coarse meshes of k-points, the list's energies can be several meV off.", "Spins are opposed in all of the Mn–Mn pairs at 3.88 Å and in none at 5.48 Å. The spins form alternating (110) layers, 2.7 Å apart.", "This is the lowest state found from nine collinear starts. The list's distances and energies, per Mn, are from rougher runs with fewer k-points, on the structure relaxed from parallel spins. With the two compared states relaxed and with the full k-points, this state lies 81 meV per Mn below parallel spins. The list leaves out the state without moments, which lies at +927."]}}